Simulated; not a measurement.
{"formula": "Ca4IrSb", "space_group": "C2/c", "property": "Bader charges", "method": {"name": "r²SCAN, with Bader's analysis of the density", "program": "our DFT code", "known_error": "In our tests on over 100 crystals, our DFT code's and VASP's mean charges of an element differed by 0.01 e in the median, and by about 0.3 e at most, in perchlorates, where our DFT code's match a calculation with all the electrons."}, "notes": ["A Bader charge is not an oxidation state: in a salt it's usually smaller, and in an alloy it also counts how the atoms share the space.", "Our own script averages the atoms' charges, and gives any maximum of the density on a bond between two like atoms of a non-metal or metalloid to those atoms.", "The values leave out spin–orbit coupling."], "caution": "Some of these results are doubtful; see the notes after them.", "structure": {"cell": {"a": 9.355, "b": 13.842, "c": 6.336, "beta": 118.74}, "sites": [["Ca", "8f", 0.1144, 0.1682, 0.0778], ["Ca", "8f", 0.2205, 0.4396, 0.3073], ["Ir", "4e", 0, 0.0009, 0.25], ["Sb", "4e", 0, 0.6339, 0.25]], "relaxed_in": "r²SCAN", "starting_structure": "a calculated one from the Alexandria database"}, "values": {"mean_charges_e": null}, "ground_state": {"method": "r²SCAN", "program": "our DFT code", "energy_above_hull_meV_per_atom": 44, "magnetic_order": "ferromagnetic", "kind_of_order_is_decided_in_this_method": false}, "notes_on_the_results": {"notes": ["A run for this analysis departs from the ground state's: a moment differs by 0.25 μB. So one of the two isn't converged, or they are in different states. For that reason its figures, which follow, don't count as the crystal's values.", "Bader charges, in e, as each element's mean: Ca +1.23, Ir −2.65 and Sb −2.28.", "The atoms' regions have mean volumes, in Å³, of: Ca 18.3, Ir 46.3 and Sb 60.4.", "The remaining notes are on the crystal's structure and ground state.", "The magnetic order is undecided, since a rougher run with opposed spins, which are slight within the atomic spheres, ended near or below parallel spins and wasn't followed up. DFT often gives a metal weak moments that the real one lacks, so this one's may not be real."]}, "run_times": {"this_property": ["Our DFT code, r²SCAN single point with Bader charges, 2 runs (12 atoms, 288 k-points, spin-polarised): 80 s to 1.9 min each on 16 vCPUs (AMD EPYC)."]}}